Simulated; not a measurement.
{"material": "Ge/AlAs₀.₇₅P₀.₂₅ on GaAs(110)", "family": "junctions between semiconductors of different families", "design": {"substrate": "GaAs", "face": "110", "first": "Ge", "second": "AlAs0.75P0.25"}, "junction": "Ge/AlAs₀.₇₅P₀.₂₅ on GaAs(110)", "substrate": "GaAs", "face": "110", "method": "VASP. Each layer is strained to the substrate's lattice and relaxed in r²SCAN+rVV10. Its band edges are HSE06's, plus the shift that spin–orbit coupling gives the valence edge in r²SCAN. A superlattice of the two, relaxed in r²SCAN, lines them up. An alloy's conduction edge is the centre of its lowest unfolded valley. Its valence edge comes from the centre of its cell's three top levels, split again by the standard three-band formula, with its parents' calculated splitting under this strain and the cell's own strength of spin–orbit coupling.", "check_against_measurements": {"summary": "Against 14 measured junctions between families, the barrier for holes missed by 0.38 eV on average and by up to 0.75. Ten have germanium or its tin alloy as one side, six of them from one laboratory, and all ten steps came out too large in size. Only two join a III–V to a II–VI, and both came out about 0.2 eV too small. The other two, with silicon and copper chloride, came out 0.6 eV too small, and silicon-rich layers were left out of these rules after that was seen. Ten were measured on (001), where the offset depends on the interface's make-up, and all were calculated on (110). Barriers for electrons missed by 0.34 on average, their changes were no better than predicting none, and the gaps weren't scored.", "properties": {"barrier for holes": {"bar": "missed, with values 0.38 eV off on average against a bar of 0.34, though its error in a change is 0.17 where predicting no change has 0.49", "least_change_taken_as_resolved": "0.65 eV"}}, "failed": {"barrier for electrons": "an error in a change of 0.34 eV, against a bar of 0.17 and 0.33 for predicting no change"}}, "limits": "The atoms are at rest and the interfaces abrupt. Each layer is taken as coherent and uniform, whether or not it could be grown so. This method's gaps are mostly too small, by up to about 0.3 eV in cubic III–V compounds, 0.5 in cubic II–VI ones and 0.9 in ZnO, so it can close a narrow gap that is really open. Real interfaces between families mix and dope each other, which is left out. Against the centre of the top levels in cells of 256 atoms, in r²SCAN without spin–orbit coupling, an alloy's valence edge was mostly within 0.04 eV, but up to 0.12 too low in alloys of very unlike anions, whose highest, partly localised level lay up to 0.18 above it. The small cell also mixes the valleys, so the conduction edge can lie 0.3 eV above the cell's lowest level, and is then uncertain by about 0.1.", "definition": "A barrier is the step in energy that a carrier meets in passing from the first layer into the second, as the mean of the superlattice's two interfaces. For electrons it is the second layer's conduction edge less the first's, and for holes the first layer's valence edge less the second's.", "barriers_eV": {"HSE06": {"electrons": -0.071, "holes": 1.308}, "HSE06 with spin–orbit coupling": {"electrons": -0.071, "holes": 1.342}}, "alignment_as_calculated": "of type II, with electrons in the second layer and holes in the first, whose edges lie 0.64 eV apart (within the method's error of touching), though its smaller barrier is near enough to zero for the method's error to change the type", "first_layer": {"material": "Ge", "cell": "four atoms", "unstrained_a_by_Vegards_law_A": 5.65, "mean_strain_in_plane_percent": 0.02, "strain_along_growth_axis_percent": 0.04, "mean_tensile_stress_in_plane_GPa": -0.0, "mean_bond_lengths_A": {"Ge–Ge": 2.447}, "band_gap_eV": {"HSE06": 0.806, "HSE06 with spin–orbit coupling": 0.711}, "HSE06_valleys_above_conduction_edge_eV": {"L": [0.0, 0.0, -0.0, -0.0], "Γ": [0.08], "Δ": [0.24, 0.24, 0.24], "X": [0.44, 0.44, 0.44]}, "r2SCAN_splitting_of_top_two_valence_bands_eV": 0.002, "structure_before_relaxing": {"cell_A": [[3.996, 0.0, 0.0], [0.0, 5.651, 0.0], [0.0, 0.0, 3.995]], "symbols": ["Ge", "Ge", "Ge", "Ge"], "positions_A": [[0.0, 0.0, 0.999], [0.0, 1.413, 2.996], [1.998, 2.826, 2.996], [1.998, 4.238, 0.999]]}, "structure_after_relaxing": {"cell_A": [[3.996, 0.0, 0.0], [0.0, 5.651, 0.0], [0.0, 0.0, 3.997]], "symbols": ["Ge", "Ge", "Ge", "Ge"], "positions_A": [[0.0, 0.0, 0.999], [-0.0, 1.413, 2.998], [1.998, 2.826, 2.998], [1.998, 4.238, 0.999]]}}, "second_layer": {"material": "AlAs0.75P0.25", "cell": "one special quasirandom structure of 32 atoms", "unstrained_a_by_Vegards_law_A": 5.615, "mean_strain_in_plane_percent": 0.64, "strain_along_growth_axis_percent": -0.42, "mean_tensile_stress_in_plane_GPa": 1.1, "mean_bond_lengths_A": {"Al–As": 2.454, "Al–P": 2.393}, "band_gap_eV": {"HSE06": 2.043, "HSE06 with spin–orbit coupling": 1.982}, "HSE06_valleys_above_conduction_edge_eV": {"X": [0.0, 0.0, 0.02], "Δ": [0.14, 0.15, 0.16], "L": [0.85, 0.85, 0.96, 0.96], "Γ": [1.0]}, "splitting_of_top_two_valence_bands_from_its_parents_under_this_strain_eV": 0.054, "small_cells_own_highest_level_above_the_valence_edge_eV": 0.001, "structure_before_relaxing": {"cell_A": [[7.992, 0.0, 0.0], [0.0, 11.302, 0.0], [0.0, 0.0, 7.91]], "symbols": ["Al", "As", "Al", "As", "Al", "As", "Al", "As", "Al", "As", "Al", "As", "Al", "P", "Al", "As", "Al", "As", "Al", "As", "Al", "P", "Al", "P", "Al", "As", "Al", "As", "Al", "P", "Al", "As"], "positions_A": [[0.0, 0.0, 0.989], [0.0, 1.413, 2.966], [1.998, 2.826, 2.966], [1.998, 4.238, 0.989], [0.0, 0.0, 4.944], [0.0, 1.413, 6.922], [1.998, 2.826, 6.922], [1.998, 4.238, 4.944], [0.0, 5.651, 0.989], [0.0, 7.064, 2.966], [1.998, 8.476, 2.966], [1.998, 9.889, 0.989], [0.0, 5.651, 4.944], [0.0, 7.064, 6.922], [1.998, 8.476, 6.922], [1.998, 9.889, 4.944], [3.996, 0.0, 0.989], [3.996, 1.413, 2.966], [5.994, 2.826, 2.966], [5.994, 4.238, 0.989], [3.996, 0.0, 4.944], [3.996, 1.413, 6.922], [5.994, 2.826, 6.922], [5.994, 4.238, 4.944], [3.996, 5.651, 0.989], [3.996, 7.064, 2.966], [5.994, 8.476, 2.966], [5.994, 9.889, 0.989], [3.996, 5.651, 4.944], [3.996, 7.064, 6.922], [5.994, 8.476, 6.922], [5.994, 9.889, 4.944]]}, "structure_after_relaxing": {"cell_A": [[7.992, 0.0, 0.0], [0.0, 11.302, 0.0], [0.0, 0.0, 7.908]], "symbols": ["Al", "As", "Al", "As", "Al", "As", "Al", "As", "Al", "As", "Al", "As", "Al", "P", "Al", "As", "Al", "As", "Al", "As", "Al", "P", "Al", "P", "Al", "As", "Al", "As", "Al", "P", "Al", "As"], "positions_A": [[-0.006, -0.006, 0.98], [-0.009, 1.43, 2.972], [2.0, 2.843, 2.968], [2.005, 4.255, 0.966], [0.0, -0.015, 4.951], [-0.008, 1.432, 6.913], [2.041, 2.789, 6.916], [2.004, 4.257, 4.964], [-0.003, 5.672, 0.938], [-0.007, 7.053, 2.974], [2.004, 8.472, 2.971], [2.007, 9.881, 0.964], [-0.042, 5.636, 4.993], [-0.007, 7.056, 6.91], [1.998, 8.391, 6.912], [2.007, 9.881, 4.966], [4.003, 0.031, 0.939], [4.005, 1.427, 2.971], [5.991, 2.88, 3.009], [5.987, 4.252, 0.968], [3.996, 0.022, 4.99], [4.005, 1.429, 6.912], [5.952, 2.826, 6.879], [5.986, 4.254, 4.966], [3.999, 5.681, 0.944], [4.002, 7.053, 2.974], [5.987, 8.482, 2.965], [5.985, 9.881, 0.964], [4.037, 5.645, 4.987], [4.003, 7.057, 6.91], [5.994, 8.4, 6.919], [5.985, 9.881, 4.966]]}}, "superlattice_before_relaxing": {"cell_A": [[7.992, 0.0, 0.0], [0.0, 11.302, 0.0], [0.0, 0.0, 31.803]], "symbols": ["Ge", "Ge", "Ge", "Ge", "Ge", "Ge", "Ge", "Ge", "Ge", "Ge", "Ge", "Ge", "Ge", "Ge", "Ge", "Ge", "Ge", "Ge", "Ge", "Ge", "Ge", "Ge", "Ge", "Ge", "Ge", "Ge", "Ge", "Ge", "Ge", "Ge", "Ge", "Ge", "Ge", "Ge", "Ge", "Ge", "Ge", "Ge", "Ge", "Ge", "Ge", "Ge", "Ge", "Ge", "Ge", "Ge", "Ge", "Ge", "Ge", "Ge", "Ge", "Ge", "Ge", "Ge", "Ge", "Ge", "Ge", "Ge", "Ge", "Ge", "Ge", "Ge", "Ge", "Ge", "Al", "As", "Al", "As", "Al", "As", "Al", "As", "Al", "As", "Al", "As", "Al", "P", "Al", "As", "Al", "As", "Al", "As", "Al", "P", "Al", "P", "Al", "As", "Al", "As", "Al", "P", "Al", "As", "Al", "As", "Al", "As", "Al", "As", "Al", "As", "Al", "As", "Al", "As", "Al", "P", "Al", "As", "Al", "As", "Al", "As", "Al", "P", "Al", "P", "Al", "As", "Al", "As", "Al", "P", "Al", "As"], "positions_A": [[0.0, 0.0, 0.999], [0.0, 1.413, 2.998], [1.998, 2.826, 2.998], [1.998, 4.238, 0.999], [0.0, 0.0, 4.996], [0.0, 1.413, 6.994], [1.998, 2.826, 6.994], [1.998, 4.238, 4.996], [0.0, 0.0, 8.993], [0.0, 1.413, 10.991], [1.998, 2.826, 10.991], [1.998, 4.238, 8.993], [0.0, 0.0, 12.99], [0.0, 1.413, 14.988], [1.998, 2.826, 14.988], [1.998, 4.238, 12.99], [0.0, 5.651, 0.999], [0.0, 7.064, 2.998], [1.998, 8.477, 2.998], [1.998, 9.889, 0.999], [0.0, 5.651, 4.996], [0.0, 7.064, 6.994], [1.998, 8.477, 6.994], [1.998, 9.889, 4.996], [0.0, 5.651, 8.993], [0.0, 7.064, 10.991], [1.998, 8.477, 10.991], [1.998, 9.889, 8.993], [0.0, 5.651, 12.99], [0.0, 7.064, 14.988], [1.998, 8.477, 14.988], [1.998, 9.889, 12.99], [3.996, 0.0, 0.999], [3.996, 1.413, 2.998], [5.994, 2.826, 2.998], [5.994, 4.238, 0.999], [3.996, 0.0, 4.996], [3.996, 1.413, 6.994], [5.994, 2.826, 6.994], [5.994, 4.238, 4.996], [3.996, 0.0, 8.993], [3.996, 1.413, 10.991], [5.994, 2.826, 10.991], [5.994, 4.238, 8.993], [3.996, 0.0, 12.99], [3.996, 1.413, 14.988], [5.994, 2.826, 14.988], [5.994, 4.238, 12.99], [3.996, 5.651, 0.999], [3.996, 7.064, 2.998], [5.994, 8.477, 2.998], [5.994, 9.889, 0.999], [3.996, 5.651, 4.996], [3.996, 7.064, 6.994], [5.994, 8.477, 6.994], [5.994, 9.889, 4.996], [3.996, 5.651, 8.993], [3.996, 7.064, 10.991], [5.994, 8.477, 10.991], [5.994, 9.889, 8.993], [3.996, 5.651, 12.99], [3.996, 7.064, 14.988], [5.994, 8.477, 14.988], [5.994, 9.889, 12.99], [7.986, 11.296, 16.967], [7.983, 1.43, 18.959], [2.0, 2.843, 18.955], [2.005, 4.255, 16.954], [0.0, 11.287, 20.938], [7.984, 1.432, 22.9], [2.041, 2.789, 22.904], [2.004, 4.257, 20.951], [7.989, 5.672, 16.925], [7.985, 7.053, 18.961], [2.004, 8.472, 18.958], [2.007, 9.881, 16.951], [7.949, 5.636, 20.981], [7.985, 7.056, 22.898], [1.998, 8.391, 22.899], [2.007, 9.881, 20.953], [4.003, 0.031, 16.927], [4.005, 1.427, 18.959], [5.991, 2.88, 18.997], [5.987, 4.252, 16.956], [3.996, 0.022, 20.978], [4.005, 1.429, 22.899], [5.952, 2.826, 22.866], [5.986, 4.254, 20.953], [3.999, 5.681, 16.931], [4.002, 7.053, 18.961], [5.987, 8.482, 18.953], [5.985, 9.881, 16.952], [4.037, 5.645, 20.974], [4.003, 7.057, 22.898], [5.994, 8.4, 22.906], [5.985, 9.881, 20.953], [7.986, 11.296, 24.875], [7.983, 1.43, 26.867], [2.0, 2.843, 26.863], [2.005, 4.255, 24.861], [0.0, 11.287, 28.846], [7.984, 1.432, 30.808], [2.041, 2.789, 30.811], [2.004, 4.257, 28.859], [7.989, 5.672, 24.833], [7.985, 7.053, 26.869], [2.004, 8.472, 26.866], [2.007, 9.881, 24.859], [7.949, 5.636, 28.888], [7.985, 7.056, 30.805], [1.998, 8.391, 30.807], [2.007, 9.881, 28.861], [4.003, 0.031, 24.834], [4.005, 1.427, 26.866], [5.991, 2.88, 26.904], [5.987, 4.252, 24.863], [3.996, 0.022, 28.885], [4.005, 1.429, 30.807], [5.952, 2.826, 30.774], [5.986, 4.254, 28.861], [3.999, 5.681, 24.839], [4.002, 7.053, 26.869], [5.987, 8.482, 26.86], [5.985, 9.881, 24.859], [4.037, 5.645, 28.882], [4.003, 7.057, 30.805], [5.994, 8.4, 30.814], [5.985, 9.881, 28.861]]}, "superlattice_after_relaxing": {"cell_A": [[7.992, 0.0, 0.0], [0.0, 11.302, 0.0], [0.0, 0.0, 31.803]], "symbols": ["Ge", "Ge", "Ge", "Ge", "Ge", "Ge", "Ge", "Ge", "Ge", "Ge", "Ge", "Ge", "Ge", "Ge", "Ge", "Ge", "Ge", "Ge", "Ge", "Ge", "Ge", "Ge", "Ge", "Ge", "Ge", "Ge", "Ge", "Ge", "Ge", "Ge", "Ge", "Ge", "Ge", "Ge", "Ge", "Ge", "Ge", "Ge", "Ge", "Ge", "Ge", "Ge", "Ge", "Ge", "Ge", "Ge", "Ge", "Ge", "Ge", "Ge", "Ge", "Ge", "Ge", "Ge", "Ge", "Ge", "Ge", "Ge", "Ge", "Ge", "Ge", "Ge", "Ge", "Ge", "Al", "As", "Al", "As", "Al", "As", "Al", "As", "Al", "As", "Al", "As", "Al", "P", "Al", "As", "Al", "As", "Al", "As", "Al", "P", "Al", "P", "Al", "As", "Al", "As", "Al", "P", "Al", "As", "Al", "As", "Al", "As", "Al", "As", "Al", "As", "Al", "As", "Al", "As", "Al", "P", "Al", "As", "Al", "As", "Al", "As", "Al", "P", "Al", "P", "Al", "As", "Al", "As", "Al", "P", "Al", "As"], "positions_A": [[-0.003, -0.003, 1.034], [0.001, 1.506, 2.969], [1.998, 2.93, 2.984], [2.008, 4.267, 0.941], [-0.0, 0.094, 4.973], [-0.0, 1.504, 6.972], [1.998, 2.916, 6.987], [1.997, 4.323, 4.988], [-0.0, 0.091, 8.97], [-0.0, 1.505, 10.965], [1.998, 2.918, 10.984], [1.998, 4.33, 8.984], [-0.0, 0.107, 12.965], [0.002, 1.44, 15.007], [1.997, 2.852, 14.92], [1.998, 4.344, 12.979], [-0.001, 5.679, 0.989], [0.001, 7.165, 2.953], [2.001, 8.585, 2.991], [2.003, 9.89, 0.929], [0.001, 5.74, 4.955], [-0.0, 7.152, 6.96], [1.998, 8.566, 6.985], [1.997, 9.981, 4.991], [0.0, 5.743, 8.964], [-0.0, 7.154, 10.964], [1.998, 8.568, 10.986], [1.998, 9.979, 8.985], [0.0, 5.758, 12.969], [0.001, 7.097, 15.013], [1.998, 8.51, 14.928], [1.998, 9.996, 12.98], [3.999, 0.029, 0.983], [3.995, 1.51, 2.95], [5.994, 2.927, 2.971], [5.984, 4.269, 0.927], [3.996, 0.091, 4.957], [3.996, 1.503, 6.962], [5.994, 2.917, 6.983], [5.995, 4.323, 4.979], [3.996, 0.092, 8.965], [3.996, 1.505, 10.965], [5.994, 2.919, 10.988], [5.994, 4.329, 8.984], [3.996, 0.106, 12.968], [3.994, 1.442, 15.014], [5.995, 2.849, 14.935], [5.994, 4.343, 12.988], [3.997, 5.697, 1.006], [3.995, 7.168, 2.97], [5.991, 8.581, 2.996], [5.989, 9.892, 0.942], [3.996, 5.736, 4.961], [3.996, 7.151, 6.963], [5.994, 8.566, 6.987], [5.995, 9.98, 4.993], [3.996, 5.743, 8.966], [3.996, 7.154, 10.965], [5.994, 8.568, 10.984], [5.994, 9.979, 8.985], [3.996, 5.757, 12.969], [3.995, 7.097, 15.01], [5.994, 8.505, 14.92], [5.994, 9.995, 12.977], [7.989, 11.272, 16.978], [7.982, 1.348, 19.006], [1.999, 2.745, 18.979], [1.997, 4.186, 16.99], [-0.0, 11.2, 20.97], [7.984, 1.351, 22.926], [2.041, 2.708, 22.916], [2.004, 4.178, 20.964], [7.991, 5.615, 16.98], [7.984, 6.967, 19.025], [2.001, 8.371, 18.98], [1.998, 9.839, 17.007], [7.948, 5.552, 21.027], [7.985, 6.978, 22.932], [1.998, 8.312, 22.914], [2.007, 9.798, 20.965], [3.998, -0.029, 16.99], [4.006, 1.347, 19.026], [5.992, 2.785, 19.033], [5.995, 4.188, 17.009], [3.996, -0.064, 21.022], [4.004, 1.349, 22.933], [5.952, 2.743, 22.884], [5.986, 4.175, 20.978], [3.997, 5.611, 16.973], [4.004, 6.965, 19.01], [5.99, 8.385, 18.966], [5.994, 9.841, 16.99], [4.038, 5.563, 21.015], [4.002, 6.979, 22.929], [5.994, 8.32, 22.919], [5.984, 9.798, 20.962], [7.986, 11.215, 24.896], [7.983, 1.349, 26.888], [2.0, 2.76, 26.864], [2.004, 4.176, 24.869], [-0.0, 11.192, 28.858], [7.984, 1.375, 30.802], [2.05, 2.732, 30.823], [2.004, 4.173, 28.85], [7.989, 5.592, 24.858], [7.985, 6.975, 26.889], [2.004, 8.391, 26.868], [2.006, 9.803, 24.867], [7.948, 5.543, 28.898], [7.984, 6.985, 30.801], [1.998, 8.326, 30.818], [2.007, 9.795, 28.855], [4.002, -0.051, 24.859], [4.004, 1.347, 26.886], [5.99, 2.795, 26.901], [5.987, 4.174, 24.871], [3.996, -0.072, 28.895], [4.005, 1.358, 30.8], [5.944, 2.774, 30.772], [5.986, 4.171, 28.841], [3.998, 5.601, 24.863], [4.002, 6.975, 26.89], [5.987, 8.399, 26.863], [5.985, 9.803, 24.867], [4.038, 5.553, 28.894], [4.004, 6.986, 30.806], [5.994, 8.339, 30.83], [5.985, 9.795, 28.857]]}, "run_times": ["r²SCAN+rVV10 relaxation of a strained layer in VASP, 2 runs (4 to 32 atoms): 121 to 902 s each on 16 vCPUs (AMD EPYC).", "r²SCAN and HSE06 levels of a strained layer in VASP, 2 runs (4 to 32 atoms): 413 to 480 s each on 16 vCPUs (AMD EPYC).", "r²SCAN levels of a strained layer, without and with spin–orbit coupling, in VASP, 2 runs (4 to 32 atoms): 45 to 344 s each on 16 vCPUs (AMD EPYC).", "r²SCAN relaxation of the superlattice in VASP (128 atoms): 1,880 s on 60 vCPUs (AMD EPYC)."]}